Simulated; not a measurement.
{"formula": "Zr2NbAu", "space_group": "P4/mmm", "property": "orbital make-up of the electronic states", "method": {"name": "r²SCAN, with Löwdin's projections of the states", "program": "our DFT code", "known_error": "In our tests on 61 crystals, our DFT code and VASP agreed within 0.05 eV on a centre and 1 point on a share nine times in ten, but another choice of orbitals often changes a share by 10 to 60% of itself, and typically moves a centre by 0.1 eV, or by 0.3 for an early metal's d and 0.7 for a metal's p."}, "notes": ["Our DFT code projects the states on free atoms' orbitals, made orthogonal by Löwdin's method, and our own script averages over energy, so counts and shares are approximate.", "A shell's centre is the mean energy of the middle 80% of its filled states, over all its element's atoms, and its marks are the means around their 10% and 90% points. Its count includes its share of the bonds, so a formally empty shell has one too.", "Energies are from the Fermi level, and states are counted down to −12 eV, or −17 for Zr 4d and Nb 4d. A shell may have gaps between its marks, so its centre is a mean and needn't be a level. Weight in a distant band can pull a mark far out, and the centre too.", "Densities of states are of both spins, and are converged to about 5%, except beside narrow peaks and in dips. Those at the Fermi level are averaged over about 0.1 eV, so beside a steep edge they take in its tail.", "The rest of the states lies in shells that aren't named, such as most elements' outer s, or in no orbital, as between the atoms. Most metals' empty p shells aren't projected on, so their neighbours' counts and shares take in part of that weight.", "These states are calculated without spin–orbit coupling, which would split Au 5d."], "structure": {"cell": {"a": 3.45, "c": 6.71}, "sites": [["Zr", "2g", 0, 0, 0.244], ["Nb", "1c", 0.5, 0.5, 0], ["Au", "1d", 0.5, 0.5, 0.5]], "relaxed_in": "r²SCAN", "starting_structure": "a calculated one from the Alexandria database"}, "values": {"filled_shells": {"Zr 4d": {"electrons_per_atom": 3.1, "centre_eV": -1.68, "lower_mark_eV": -4.9, "upper_mark_eV": -0.3}, "Nb 4d": {"electrons_per_atom": 4.4, "centre_eV": -1.29, "lower_mark_eV": -2.8, "upper_mark_eV": -0.3}, "Au 5d": {"electrons_per_atom": 9.5, "centre_eV": -5.33, "lower_mark_eV": -5.9, "upper_mark_eV": -4.1}}, "states_at_the_fermi_level_per_eV_per_atom": 0.94, "mean_states_per_eV_per_atom_in_ranges_from_the_fermi_level": {"−1.5 to 0 eV": 1.13, "−0.3 to 0 eV": 1.03, "0 to 0.3 eV": 0.88, "0 to 1.5 eV": 0.75}, "shares_at_the_fermi_level_percent": {"Zr 4d": 52, "Nb 4d": 28, "Au 5d": 4, "the rest": 16}, "states_at_the_fermi_level_per_eV_per_atom_of_its_element": {"Zr 4d": 0.97, "Nb 4d": 1.07, "Au 5d": 0.15}}, "ground_state": {"method": "r²SCAN", "program": "our DFT code", "energy_above_hull_meV_per_atom": 40, "magnetic_order": "none"}, "notes_on_the_results": {"notes": ["Within 1.5 eV of the Fermi level the density of states, per eV and atom and averaged over about 0.1 eV, is highest (1.50) at −0.65 eV. It stays above half of that from −1.73 to +0.97 eV, which reaches beyond those 1.5 eV. Within 1.5 eV of the Fermi level it is lowest (0.29) at +1.25 eV."]}, "run_times": {"this_property": ["Our DFT code, r²SCAN single point with density of states (4 atoms, 600 k-points, 3,610-point k-mesh for the density of states): 12 s on 4 vCPUs (AMD EPYC)."]}}